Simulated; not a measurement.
{"formula": "MgSnN2", "space_group": "I-42d", "property": "infrared spectrum", "method": {"name": "r²SCAN, from the harmonic vibrations at Γ and the Born charges", "program": "dft", "known_error": "In our tests of r²SCAN on 200 measured infrared and Raman lines of 41 crystals, half of the frequencies were within 1.6% and nine in ten within 7%, soft ones worst, but no intensity was compared with a measurement."}, "notes": ["By symmetry, the optical modes are A1 + 3B1, seen in Raman spectra alone; 3B2 + 6E, seen in both Raman and infrared spectra; and 2A2, seen in neither.", "Only a few kinds of bond are examined in naming a mode's motion, so it may also stretch others.", "The lines are at their harmonic, transverse frequencies. Stability away from Γ wasn't calculated. Intensities are areas, averaged over directions and for a mole of the formula as it's written. A relative one has the largest as 100, and is null where symmetry forbids the line. Brackets give the direction of the field that is absorbed. Only the main shares of the kinetic energy are given.", "The values leave out spin–orbit coupling.", "The remaining notes are on the crystal's structure and ground state.", "The gap in r²SCAN is typically 20 to 30% too narrow, by our tests."], "values": {"infrared_active_lines": 9, "strongest_line_cm-1": 538, "its_intensity_km_per_mol": 1419, "total_intensity_km_per_mol": 3489, "highest_polar_longitudinal_frequency_cm-1": 707, "lines": [{"frequency_cm-1": 169, "symmetry": "E (⊥ c)", "relative_intensity": 0, "raman_active": true, "kinetic_energy": "Sn 88%"}, {"frequency_cm-1": 207, "symmetry": "B1", "relative_intensity": null, "raman_active": true, "kinetic_energy": "Sn 81%"}, {"frequency_cm-1": 233, "symmetry": "B2 (∥ c)", "relative_intensity": 1, "raman_active": true, "kinetic_energy": "Mg 59%, Sn 24%, N 17%"}, {"frequency_cm-1": 277, "symmetry": "E (⊥ c)", "relative_intensity": 0, "raman_active": true, "kinetic_energy": "Mg 60%, N 24%, Sn 16%"}, {"frequency_cm-1": 336, "symmetry": "E (⊥ c)", "relative_intensity": 1, "raman_active": true, "kinetic_energy": "Mg 83%"}, {"frequency_cm-1": 373, "symmetry": "B1", "relative_intensity": null, "raman_active": true, "kinetic_energy": "Mg 81%, Sn 17%"}, {"frequency_cm-1": 481, "symmetry": "E (⊥ c)", "relative_intensity": 36, "raman_active": true, "kinetic_energy": "N 71%, Mg 29%", "motion": "stretches Mg–N"}, {"frequency_cm-1": 492, "symmetry": "B2 (∥ c)", "relative_intensity": 58, "raman_active": true, "kinetic_energy": "N 72%, Mg 26%", "motion": "stretches Mg–N"}, {"frequency_cm-1": 500, "symmetry": "A2", "relative_intensity": null, "raman_active": false, "kinetic_energy": "N 100%", "motion": "stretches Mg–N"}, {"frequency_cm-1": 538, "symmetry": "E (⊥ c)", "relative_intensity": 100, "raman_active": true, "kinetic_energy": "N 84%", "motion": "stretches Sn–N and Mg–N"}, {"frequency_cm-1": 559, "symmetry": "A1", "relative_intensity": null, "raman_active": true, "kinetic_energy": "N 100%", "motion": "stretches Sn–N and Mg–N"}, {"frequency_cm-1": 597, "symmetry": "B1", "relative_intensity": null, "raman_active": true, "kinetic_energy": "N 93%", "motion": "stretches Sn–N and Mg–N"}, {"frequency_cm-1": 607, "symmetry": "E (⊥ c)", "relative_intensity": 22, "raman_active": true, "kinetic_energy": "N 94%", "motion": "stretches Sn–N"}, {"frequency_cm-1": 621, "symmetry": "B2 (∥ c)", "relative_intensity": 27, "raman_active": true, "kinetic_energy": "N 95%", "motion": "stretches Sn–N"}, {"frequency_cm-1": 657, "symmetry": "A2", "relative_intensity": null, "raman_active": false, "kinetic_energy": "N 100%", "motion": "stretches Sn–N"}]}, "structure": {"cell": {"a": 4.83, "c": 9.564}, "sites": [["Mg", "4a", 0, 0, 0], ["Sn", "4b", 0, 0, 0.5], ["N", "8d", 0.254, 0.25, 0.125]], "relaxed_in": "r²SCAN", "starting_structure": "a calculated one from the Open Quantum Materials Database"}, "ground_state": {"method": "r²SCAN", "program": "dft", "energy_above_hull_meV_per_atom": 21, "magnetic_order": "none"}, "notes_on_the_results": {"notes": ["The Born charges, as means over directions and each element's atoms, are 1.89 for Mg, 3.23 for Sn and −2.56 for N.", "The remaining notes are on the crystal's structure and ground state.", "The crystal lies 21 meV per atom above another structure of this formula, one from the Materials Project in space group Pna2_1."]}, "run_times": {"this_property": ["r²SCAN DFPT Γ-point phonons, permittivity and Born charges with their ground state (8 atoms, 200 k-points, further k-points of its own for the field's response): 28 s on 16 vCPUs (AMD EPYC)."]}}